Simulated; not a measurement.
{"formula": "TlAg(CO3)2", "space_group": "R-3", "property": "refractive index and optical absorption", "method": {"name": "r²SCAN by independent particles, moved to HSE06's gap, without excitons, local fields, phonons or spin–orbit coupling", "program": "dft", "known_error": "In our tests on 54 crystals with direct gaps over 1.2 eV, it missed the refractive index measured below the gap by 3% on average, while Abbe numbers were about a quarter too high, and absorption near the edge was often only half the measured."}, "notes": ["The onsets share the error of HSE06's gap. In our tests on 80 compounds of Cu or Ag, HSE06 missed the measured gap by 0.35 eV on average, and was usually too narrow.", "The remaining notes are on the crystal's structure and ground state.", "r²SCAN puts Cu's and Ag's filled d levels too high, so such a compound's gap is typically 0.8 to 1.5 eV too narrow, and can close."], "values": {"refractive_index_at_long_wavelengths": 1.95, "electronic_permittivity": 3.81, "refractive_index_at_589_nm": 2.07, "refractive_index_at_589_nm_by_polarisation": {"across c": 2.15, "along c": 1.89}, "birefringence_at_long_wavelengths": 0.226, "birefringence_at_589_nm": 0.253, "abbe_number": null, "onset_of_direct_absorption_at_1_per_μm_eV": 2.48, "onset_above_band_gap_eV": 0.19, "onset_of_direct_absorption_at_10_per_μm_eV": 3.39, "direct_absorption_at_589_nm_per_μm": 0, "efficiency_of_an_ideal_solar_cell_0.5_μm_thick_by_direct_absorption_percent": 12.1}, "structure": {"cell": {"a": 4.984, "c": 17.207}, "sites": [["Tl", "3a", 0, 0, 0], ["Ag", "3b", 0, 0, 0.5], ["C", "6c", 0, 0, 0.2593], ["O", "18f", 0.0011, 0.2586, 0.7416]], "relaxed_in": "r²SCAN", "starting_structure": "a calculated one from the Alexandria database"}, "ground_state": {"method": "r²SCAN", "program": "dft", "energy_above_hull_meV_per_atom": 0, "magnetic_order": "none"}, "notes_on_the_results": {"notes": ["Every transition is moved up by 1.20 eV, which makes the least direct gap 2.35 eV, as in HSE06. The band gap in HSE06 is 2.29 eV, and without phonons nothing is absorbed between the two.", "The transition across r²SCAN's least direct gap, at Γ, is forbidden or nearly so: its Kane energy 2|p|²/m is under 0.01 eV. The first transition at that point whose mean Kane energy is 1 eV or more lies 2.09 eV higher.", "Some polarisation reaches 1 per μm at 2.47 eV, and at 2.57 eV all of them do, a spread of 0.10 eV. By axis, it is first reached at 2.47 eV across c and 2.57 eV along c.", "Up to 9 eV, the mean ε₂, smoothed by 0.1 eV, has peaks of 3.6 at 3.7 eV, 2.9 at 5.4 eV, 3.0 at 6.8 eV and 3.1 at 7.3 eV.", "The mean index rises by 0.1770 from 656 to 486 nm, for an Abbe number of 6.0, which doesn't count, since the crystal absorbs at or near those wavelengths.", "Sunlight (AM1.5G) offers 9.1 mA/cm² above the band gap of 2.29 eV, of which a film 500 nm thick on a mirror, with no reflection at its front, absorbs 6.6 by direct transitions. With only the radiative loss of a perfect absorber with that gap, a film's efficiency would be 12.1%. That is as uncertain as the absorption near the edge.", "The shift exceeds the gap that it corrects, so the strength of the absorption near the edge is uncertain. Local fields, which are strong in a molecule or a molecular ion, would lower the index most along its bonds, and can halve the birefringence, though they hardly changed a carbonate's. If p, d or f levels of Tl form a band edge, spin–orbit coupling mixes them, which can brighten a weak or forbidden transition, though not one that parity forbids, and can shrink the spread between polarisations."]}, "run_times": {"this_property": ["HSE06 single point with band energies (10 atoms, 196 k-points, bands at 2 k-points): 27 s on 16 vCPUs (AMD EPYC).", "r²SCAN single point with independent-particle optics (10 atoms, 196 k-points, 67 bands, k·p interpolation between the k-points): 27 s on 4 vCPUs (AMD EPYC).", "r²SCAN single point with independent-particle optics (10 atoms, 196 k-points, 1 k-point for the optics, 14 empty bands): 9 s on 4 vCPUs (AMD EPYC).", "Together these used 9.6 vCPU-minutes."]}}